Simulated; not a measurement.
{"property": "adsorption energy", "adsorbate": "Ru(EtCp)2", "adsorbate_name": "bis(ethylcyclopentadienyl)ruthenium", "adsorbate_formula": "C14H18Ru", "surface": "bare RuAl(110)", "series": ["Adsorption of compounds of Ru on bare RuAl(110), changing the ligands", "Adsorption of Ru(EtCp)2 on bare silicides and aluminides, changing the compound"], "definition": "The energy of the slab with one adsorbate, less those of the relaxed clean slab and the free adsorbate, so that a negative one means binding. It has no zero-point, thermal or spin–orbit term.", "method": "Plane-wave PAW DFT, with a dipole correction and Gaussian smearing of 0.2 eV, extrapolated to none. r²SCAN+rVV10 relaxed the slabs at a cutoff of 570 eV with a shifted 2×2 mesh, and their energies are single points with a Γ-centred 3×3 mesh. rev-vdW-DF2 and vdW-DF2 each relaxed the lowest structure and its references again, with no search of its own (so a looser form may be lower in it) and with the slab scaled to its own lattice, at 510 eV (570 for vdW-DF2). The free adsorbate is in a box, at Γ with 0.01 eV of smearing, relaxed from a conformer that the learned potential OrbMol chose. The DFT code's cutoffs are the middle of a smooth edge, and its single points have its search for lower electronic states. The slab's runs have no spin, though r²SCAN+rVV10 would lower the clean one's free energy at this smearing by 0.04 eV by making it magnetic, which is probably an artefact.", "slab": "The slab was cut from the bulk crystal, with 4 atomic layers. The lowest 2 are held at the bulk's places. Its cell has 32 Ru and 32 Al, and one adsorbate on one side, which is 1.00 per nm².", "search": "The learned potential PET-MAD with D3 and another learned potential proposed poses from 240 starts and 48 further moves. DFT took a few steps in 17 trials, and went on to relax 6. The search was for the whole molecule, and didn't look for its reactions, whose products may lie much lower. A further search with PET-MAD, from 80 more starts, let the molecule's ligands slip on its metal, and DFT's trials include its best whole poses. Starts were put in contact, so a barrier may lie between the gas and a structure here.", "known_errors": "Against 16 measured energies of NH₃ and small organic molecules on Cu, Ag, Au and Pt, r²SCAN+rVV10 failed our check. It missed them by 0.22 eV on average (31% of their mean), always binding too strongly, and changes between like cases by 0.22 eV (42%). The other methods' errors in the energies were 11% in rev-vdW-DF2, 34% in vdW-DF2 and 55% in RPBE (4 cases). None of those adsorbates had Ru. Against the RPA on its own structures, on Cu, Ru, Mo and TiN, r²SCAN+rVV10 bound molecules more strongly by 0.42 eV on average (44%, in 38 cases), and atoms and radicals by 0.45 eV (12%, in 17). rev-vdW-DF2 did so by 21% and 13%. In 70 random cases, two searches that were at least as thorough as this one differed by over 0.05 eV in five (by up to 1.2 eV, or about 50%), and in a sixth only one of them found a minimum with the molecule whole. So a lower structure is missed in a few per cent or more. In 25 cases, 1.3 to 2 times the area moved the energy by 0.02 eV on average (1%), and 0.19 at most. On ten metallic faces two more held layers moved CO's and O's energies by 0.06 eV on average (2%), and by 0.13 at most.", "notes": ["A ligand has slipped or loosened, so that 7 of the molecule's 10 Ru–C bonds are still near a normal length.", "Relaxed again without the slab, the molecule ended 0.01 eV below its first form in r²SCAN+rVV10, and the energies count from that lower one, which needn't be the lower in the other functionals."], "doubts": ["Some of these results are doubtful; see the notes after them."], "adsorption_energy_eV": {"r²SCAN+rVV10": -1.92, "rev-vdW-DF2": -1.62, "vdW-DF2": -0.15}, "agreement": "The 3 functionals agree on the sign. They span 1.77 eV, or 92% of r²SCAN+rVV10's value.", "lower_product_from_another_start": {"about": "So in r²SCAN+rVV10 the whole adsorbate is at best metastable. The barrier to this wasn't calculated and may be high, and other products may lie lower.", "binding": "It is split into C14H17Ru (bonded to the surface's Al and Ru) and H (bonded to the surface's Ru). Within the adsorbate 2 Ru–C and 1 C–H bonds opened.", "energy_from_the_same_zero_eV": {"r²SCAN+rVV10": -2.38, "rev-vdW-DF2": -2.01, "vdW-DF2": 0.11}}, "in_r²SCAN+rVV10": {"geometry": {"about": "A bond here is a distance within 0.4 Å of the sum of two covalent radii, or 0.3 Å with H.", "binding": "1 of its C is bonded to 2 Ru of the surface; 3 of its C are each bonded to 1 Ru of the surface; its Ru is bonded to 2 Al and 2 Ru of the surface; 3 of its H are each bonded to 1 Ru of the surface. Within the adsorbate 3 Ru–C bonds opened.", "bonds_to_the_surface": {"adsorbate C (which had bonds to 2 C, 1 H and 1 Ru) to surface Ru": {"ang": [2.14, 2.14, 2.24, 2.34], "bond_index_ICOBI": [0.41, 0.36, 0.28, 0.29]}, "adsorbate Ru (which had bonds to 10 C) to surface Al": {"ang": [2.61, 2.71], "bond_index_ICOBI": [0.43, 0.38]}, "adsorbate Ru (which had bonds to 10 C) to surface Ru": {"ang": [2.89, 3.04], "bond_index_ICOBI": [0.17, 0.25]}, "adsorbate H (which had bonds to 1 C) to surface Ru": {"ang": [1.87, 1.9, 1.9], "bond_index_ICOBI": [0.12, 0.09, 0.09]}, "adsorbate C (which had bonds to 3 C and 1 Ru) to surface Ru": {"ang": [2.35], "bond_index_ICOBI": [0.38]}}, "height_of_its_lowest_C_over_the_outermost_Al_and_Ru_ang": 1.88, "its_most_changed_bonds_free_and_adsorbed_ang": {"Ru–C": [[2.176, 3.669], [2.179, 3.105], [2.186, 3.055], [2.187, 2.374]], "C–H": [[1.079, 1.177], [1.08, 1.152], [1.094, 1.143], [1.091, 1.113]], "C–C": [[1.428, 1.494], [1.428, 1.463], [1.433, 1.465], [1.433, 1.405]]}, "largest_move_in_the_slab_but_for_H_ang": {"Ru": 0.42}, "shortest_distance_to_its_periodic_images_ang": 2.23}, "parts_of_the_energy_eV": {"straining_the_slab": 0.84, "straining_the_adsorbate": 5.4, "between_its_periodic_images_without_the_slab": -0.11, "joining_the_two_in_those_shapes": -8.05}, "rVV10's_term_within_the_whole_eV": -1.28, "bader_charges_e": {"net_on_the_adsorbate's_atoms": -1.16, "at_its_closest_bonds_before_and_after": {"surface Al": [1.72, 1.9], "adsorbate Ru (which had bonds to 10 C)": [0.66, -0.06], "adsorbate C (which had bonds to 2 C, 1 H and 1 Ru)": [-0.11, -0.23], "adsorbate C (which had bonds to 3 C and 1 Ru)": [-0.09, -0.08]}}, "dipole_of_the_free_adsorbate_debye": 0.41, "work_function_clean_and_covered_eV": [4.82, 3.17], "d_band_centre_of_the_clean_site_from_the_fermi_level_eV": {"Ru": -0.92}, "other_relaxed_structures": [{"binding": "Its Ru is bonded to 2 Al and 2 Ru of the surface; 3 of its H are each bonded to 1 Ru of the surface; 2 of its C are each bonded to 1 Ru of the surface. Within the adsorbate 4 Ru–C bonds opened.", "closest_bonds": ["adsorbate Ru (which had bonds to 10 C) to surface Ru, 2.61 Å", "adsorbate Ru (which had bonds to 10 C) to surface Al, 2.57 Å"], "energy_from_the_same_zero_eV": -1.66}, {"binding": "2 of its C are each bonded to 1 Ru of the surface; 2 of its H are each bonded to 1 Ru of the surface.", "closest_bonds": ["adsorbate C (which had bonds to 2 C, 1 H and 1 Ru) to surface Ru, 2.39 Å", "adsorbate H (which had bonds to 1 C) to surface Ru, 1.98 Å"], "energy_from_the_same_zero_eV": -1.46}], "structure": {"about": "In Å, from the slab's nearest atom, with z along the outward normal.", "cell_ang": [[11.907, 0.0, 0.0], [-5.954, 8.42, 0.0], [0.0, 0.0, 30.0]], "adsorbate": ["Ru 2.84 2.36 2.18", "C 3.86 3.29 4.07", "C 4.35 4.02 2.98", "C 5.76 4.26 2.62", "C 6.79 3.84 3.66", "C 3.18 4.50 2.26", "C 2.00 4.17 3.03", "C 2.44 3.38 4.12", "H 4.48 2.74 4.78", "H 6.04 3.62 1.72", "H 5.89 5.32 2.36", "H 6.63 4.36 4.61", "H 7.80 4.07 3.30", "H 6.74 2.77 3.84", "H 3.21 5.41 1.56", "H 0.99 4.51 2.82", "H 1.81 2.91 4.86", "C 2.15 -1.24 1.93", "C 3.28 -0.64 2.57", "C 4.48 -1.37 3.09", "C 5.76 -0.54 3.09", "C 2.80 0.55 3.28", "C 1.47 0.87 2.79", "C 1.13 -0.20 1.81", "H 1.98 -2.32 1.91", "H 4.26 -1.67 4.12", "H 4.64 -2.30 2.52", "H 5.60 0.43 3.57", "H 6.10 -0.33 2.05", "H 6.58 -1.06 3.58", "H 3.13 0.71 4.30", "H 0.68 1.27 3.41", "H 0.00 -0.54 1.79"], "nearest_atoms_of_the_slab": ["Ru 0.00 0.00 0.00", "Ru 2.99 4.29 0.04", "Ru 5.98 4.25 -0.07", "Ru 2.93 -0.04 0.33", "Ru 5.93 0.01 -0.06", "Al 1.50 -2.15 -0.25", "Al 4.48 6.37 -0.24", "Al 1.46 2.16 -0.02", "Al 1.46 6.38 -0.19", "Al 4.43 2.10 0.00", "Al 4.46 -2.08 -0.18", "Al 7.42 2.11 -0.12", "Ru 3.00 -4.25 -0.12", "Ru -0.03 4.28 -0.09", "Ru 2.99 8.47 -0.08", "Al -1.46 2.11 -0.10", "Ru 2.96 6.35 -2.21"]}}, "as_the_other_functionals_relaxed_it": {"rev-vdW-DF2": {"lattice_longer_by_percent": 0.5, "binding": "3 of its C are each bonded to 1 Ru of the surface; its Ru is bonded to 2 Al and 2 Ru of the surface; 1 of its C is bonded to 2 Ru of the surface; 3 of its H are each bonded to 1 Ru of the surface. Within the adsorbate 3 Ru–C bonds opened.", "bond_from_its_C_to_Ru_ang": 2.15}, "vdW-DF2": {"lattice_longer_by_percent": 2.7, "binding": "Its Ru is bonded to 2 Al and 1 Ru of the surface; 3 of its C are each bonded to 1 Ru of the surface. Within the adsorbate 3 Ru–C bonds opened.", "bond_from_its_Ru_to_Al_ang": 2.58}}, "orbital_levels_from_the_vacuum_eV": {"about": "An empty level within 1.2 eV of the vacuum is left out.", "r²SCAN+rVV10": {"free_adsorbate": {"highest_filled": -4.7}}}, "notes_on_the_results": {"doubts": ["It counts as whole, but has 3 Ru–C bonds stretched by over 18%, and so has gone part of the way to a reaction."]}, "runs_below": "They are those on the slab with its adsorbate, and any that ran out of memory. The references' had like inputs, and are left out with their warnings. The first steps were stopped after six on purpose, which the DFT code can call a failure.", "run_times": ["run in the DFT code that needed more memory, 2 runs: 72 to 97 s each on 8 vCPUs (AMD EPYC).", "relaxations with a learned potential, and not DFT (97 atoms): 40 s on one shared H100.", "search for poses with the learned potential PET-MAD-S 1.6.0 and D3, 2 runs (97 atoms): 838 to 1,349 s each on 16 vCPUs (AMD EPYC, Intel Xeon).", "r²SCAN+rVV10 first steps from several poses in the DFT code, 5 runs (97 atoms): 399 to 907 s each on 8 vCPUs (AMD EPYC).", "r²SCAN+rVV10 relaxation, 8 runs (97 atoms): 172 to 499 s each on 8 vCPUs (AMD EPYC, Intel Xeon).", "r²SCAN+rVV10 single point, 4 runs (97 atoms): 376 to 658 s each on 8 vCPUs (AMD EPYC).", "rev-vdW-DF2 relaxation, 2 runs (97 atoms): 351 to 414 s each on 8 vCPUs (AMD EPYC).", "rev-vdW-DF2 single point, 2 runs (97 atoms): 80 to 82 s each on 8 vCPUs (AMD EPYC).", "vdW-DF2 relaxation, 2 runs (97 atoms): 433 to 883 s each on 8 vCPUs (AMD EPYC).", "vdW-DF2 single point, 2 runs (97 atoms): 89 to 140 s each on 8 vCPUs (AMD EPYC)."]}